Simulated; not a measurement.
{"material": "amorphous SiO₂/largely crystalline HfO₂ with an oxide layer of 50% Al and 50% Ca, at 3.6×10¹⁴ cations/cm²", "family": "thinner and thicker dipole layers between amorphous silica and largely crystalline hafnia", "design": {"dopant": "Al", "codopant": "Ca", "share": 50, "cations": 4}, "added_cations_1e14_per_cm2": {"Al": 1.81, "Ca": 1.81}, "method": "Learned potentials made this structure. NEP89 quenched the two films, and PET-MAD relaxed them, and then, with every mass set to 25 u, melted the middle of the stack at 5000 K, held it at 3200 K for 4.5 ps, cooled it to 1400 K in 9 ps and then to 100 K, and relaxed it. r²SCAN at 500 eV (PAW, Γ point, dipole correction) then relaxed it for up to 12 steps, towards 0.12 eV/Å. Atoms tagged 0 stayed where the potentials put them, and those tagged 2 moved as one body. The undoped stacks' and crystalline oxides' values were calculated beforehand in the DFT code, with the same PAW files. A threshold shift is the vacuum step of a blank, which is the same stack with a layer of HfO₂, less this stack's. The blank's layer has as many cations as this one. What HSE06 adds to the blank is taken from a blank with eight. No cell was tested for whether bonds still join the silica to the hafnia.", "check_against_measurements": "At this dose the method failed its check. With La, Al and Y, mean shifts from the blank were 0.165 V off, where predicting no shift gives 0.166, though the three came out in the measured order. From the stack with no layer, which wasn't the check's zero, they were 0.05 V off. The measured values were interpolated or scaled from other doses, and the other elements and quantities are unchecked at this one. Measured with Al alone, in other stacks: +40 mV for each 10¹⁴/cm² (Suarez-Segovia et al., IEEE Electron Device Letters), and +0.12 V for 0.56 nm of its oxide (Zheng et al., IEEE Transactions on Electron Devices, 2022). No measured shift was compared for Ca.", "limits": "There is no silicon channel, gate metal or fixed charge, and the layer was put at the interface by hand. The potentials have no explicit long-range electrostatics. PET-MAD's energies favour large dipoles more than r²SCAN's do, so it probably exaggerates differences between layers. The slab's free faces can set its gap. The melt's height is fixed by an assumed volume for each oxide, which the added thickness mostly repeats.", "note": "This is one small glass. Its step scatters from glass to glass by 0.6 to 1.2 V, depending on the layer, so only the mean of many is a prediction. A state's shares are as the DFT code divides it among the atoms, and another division would give other shares.", "zero_of_the_shifts": "The blank only adds HfO₂ to HfO₂, which should shift nothing, yet its vacuum step lies 0.21 ± 0.05 V from that of the stack with no layer, for an unknown cause. So the zero of these shifts is unsure by about that much, and those from the blank were mostly more negative than the measured ones.", "threshold_shift_of_all_cells_V": {"mean": -0.305, "standard_error": 0.076, "cells": 128, "mean_from_the_stack_with_no_layer": -0.091}, "r2SCAN": {"vacuum_step_hafnia_less_silica_eV": -0.776, "slab_gap_eV": 4.214, "highest_filled_state_shares": {"Si": 0.0, "O": 0.95, "Hf": 0.05, "Al": 0.0, "Ca": 0.0}, "lowest_empty_state_shares": {"Si": 0.01, "O": 0.38, "Hf": 0.61, "Al": 0.0, "Ca": 0.0}, "threshold_shift_V": -0.405, "largest_force_left_eV_per_angstrom": 0.059, "dopants": {"Al": {"effective_coordination_number": 3.72, "oxygen_bond_angstrom": 1.746, "share_of_its_oxygens_on_Si": 0.38, "share_of_its_oxygens_on_Hf": 0.62}, "Ca": {"effective_coordination_number": 4.89, "oxygen_bond_angstrom": 2.379, "share_of_its_oxygens_on_Si": 0.45, "share_of_its_oxygens_on_Hf": 0.91}}, "Si_O_Si_bridges": 42, "oxygens_on_one_Si": 12, "O_O_bonds": 0}, "structure_from_the_learned_potentials": {"cell_angstrom": [10.5, 10.5, 28.0], "elements": "Si Si O O O Si O Si Si O O Si O O Si O O O O O O Si O O Si Si Si Si O O O Si O O O O Si O Si O O O O O Si O O O Si O O Si O Si O O Si O O O Si O Si O O O O O Si O Si O O O O Hf O Hf O Hf O O Hf O Hf Hf O O Hf O O O Hf O Hf O Hf O O O Hf O Hf O Hf Hf O Hf O O O O O O O O O O O O Hf O O O O Hf Hf O O Hf O O O Hf Hf Hf O Hf O O Hf O O O Al Al O O O O Ca Ca O", "tags": "011011000100011110110110101111011001110111111100100100111010000011000100212111112222122221121212211111221112212111212121221212121222212221112211111111111", "positions_angstrom": [[5.265, 9.789, 6.447], [7.546, 5.794, 9.495], [1.876, 5.108, 13.693], [4.364, 3.748, 6.851], [8.63, 5.331, 10.603], [1.535, 6.323, 12.684], [2.082, 4.79, 7.502], [4.171, 7.804, 8.46], [0.012, 1.104, 7.174], [2.972, 9.546, 12.127], [4.382, 6.175, 8.179], [0.307, 8.926, 6.182], [2.952, 1.602, 7.656], [10.328, 4.181, 16.688], [9.106, 9.19, 11.254], [8.881, 0.216, 10.731], [7.044, 6.378, 12.793], [5.263, 8.869, 7.824], [8.54, 1.889, 12.718], [10.234, 9.286, 12.376], [6.665, 4.502, 8.972], [3.722, 8.228, 11.582], [1.803, 2.935, 9.387], [0.81, 10.486, 6.285], [0.142, 8.916, 13.925], [8.231, 9.89, 6.419], [1.978, 8.417, 17.911], [6.633, 7.511, 11.764], [6.1, 2.364, 13.662], [1.302, 1.192, 12.23], [0.596, 0.721, 8.672], [7.885, 1.334, 11.252], [6.39, 0.836, 11.673], [3.448, 6.298, 5.811], [4.139, 8.991, 5.52], [7.705, 8.734, 11.93], [2.695, 0.596, 11.758], [7.711, 2.433, 10.097], [2.056, 1.378, 8.99], [2.884, 6.97, 12.112], [9.424, 8.252, 9.991], [1.212, 9.998, 14.483], [6.596, 6.897, 10.25], [4.696, 6.612, 17.316], [10.158, 4.775, 10.6], [3.912, 1.477, 12.396], [1.498, 8.148, 5.391], [10.365, 4.466, 8.978], [7.669, 2.675, 14.034], [6.758, 9.815, 5.76], [2.825, 8.132, 7.602], [6.289, 3.17, 9.774], [8.307, 6.558, 8.271], [2.994, 7.885, 5.994], [3.875, 8.141, 9.986], [2.845, 0.607, 10.138], [5.387, 2.03, 12.24], [8.932, 0.849, 6.81], [0.603, 5.884, 11.394], [9.318, 9.075, 5.493], [3.603, 5.219, 7.072], [0.397, 2.699, 7.063], [4.455, 2.186, 7.458], [5.073, 0.924, 6.621], [5.54, 3.298, 11.228], [10.276, 3.464, 11.486], [5.297, 2.321, 8.857], [10.45, 8.149, 7.6], [1.056, 3.74, 8.172], [5.223, 8.19, 12.166], [9.045, 8.014, 8.43], [8.076, 9.159, 7.852], [2.106, 5.538, 22.549], [5.034, 5.106, 14.704], [9.101, 5.538, 22.546], [8.941, 8.065, 16.8], [2.158, 5.347, 16.672], [3.627, 5.36, 18.314], [1.977, 9.663, 19.013], [7.291, 0.25, 18.511], [9.094, 2.728, 22.605], [2.1, 0.287, 22.555], [0.352, 1.579, 22.183], [0.356, 0.326, 20.6], [8.986, 2.795, 16.958], [9.108, 9.417, 21.086], [9.106, 0.289, 22.557], [0.351, 3.052, 20.797], [3.853, 6.828, 22.182], [8.586, 6.44, 15.642], [7.159, 7.354, 17.786], [5.603, 7.977, 22.609], [7.64, 5.572, 18.512], [5.599, 0.287, 22.542], [1.419, 1.308, 15.344], [7.361, 0.32, 20.599], [2.104, 4.165, 21.078], [9.18, 4.271, 18.945], [2.032, 4.216, 19.03], [2.284, 1.027, 17.239], [6.794, 5.996, 14.67], [5.581, 9.551, 18.865], [9.098, 4.163, 21.08], [7.339, 5.574, 20.599], [0.522, 5.302, 18.257], [4.021, 0.317, 17.868], [8.814, 1.6, 18.536], [5.596, 4.167, 21.082], [2.106, 2.73, 22.606], [9.514, 6.675, 18.19], [2.103, 7.98, 22.608], [10.359, 1.239, 16.687], [5.094, 10.361, 16.31], [4.19, 3.798, 17.04], [7.358, 8.298, 20.797], [7.256, 4.037, 17.087], [5.598, 5.535, 22.56], [9.107, 9.57, 18.912], [3.841, 0.318, 20.594], [3.373, 8.84, 17.2], [5.604, 9.409, 21.078], [5.596, 2.728, 22.606], [1.976, 6.945, 18.559], [3.854, 8.294, 20.789], [7.582, 9.662, 16.846], [3.848, 1.578, 22.175], [3.244, 4.439, 15.23], [3.85, 3.042, 20.781], [5.659, 4.564, 18.989], [7.352, 6.827, 22.184], [0.356, 8.298, 20.787], [0.358, 5.575, 20.594], [7.346, 3.048, 20.787], [0.199, 0.205, 18.391], [0.356, 6.831, 22.177], [2.105, 9.416, 21.08], [3.857, 5.571, 20.598], [5.515, 8.34, 16.967], [7.948, 1.838, 15.384], [6.225, 7.91, 15.145], [7.349, 1.581, 22.178], [9.108, 7.978, 22.609], [0.532, 8.866, 17.217], [5.763, 1.67, 18.186], [0.02, 2.265, 12.656], [5.723, 3.347, 17.691], [9.329, 8.939, 14.88], [0.11, 2.58, 14.345], [2.858, 2.564, 14.889], [0.691, 7.348, 13.695], [7.021, 10.084, 14.744], [10.186, 5.04, 14.651], [8.038, 4.211, 14.17]]}, "structure_after_r2SCAN": {"cell_angstrom": [10.5, 10.5, 28.0], "elements": "Si Si O O O Si O Si Si O O Si O O Si O O O O O O Si O O Si Si Si Si O O O Si O O O O Si O Si O O O O O Si O O O Si O O Si O Si O O Si O O O Si O Si O O O O O Si O Si O O O O Hf O Hf O Hf O O Hf O Hf Hf O O Hf O O O Hf O Hf O Hf O O O Hf O Hf O Hf Hf O Hf O O O O O O O O O O O O Hf O O O O Hf Hf O O Hf O O O Hf Hf Hf O Hf O O Hf O O O Al Al O O O O Ca Ca O", "tags": "011011000100011110110110101111011001110111111100100100111010000011000100212111112222122221121212211111221112212111212121221212121222212221112211111111111", "positions_angstrom": [[5.265, 9.789, 6.447], [7.558, 5.78, 9.484], [1.872, 4.82, 13.612], [4.364, 3.748, 6.851], [8.615, 5.273, 10.596], [1.52, 6.092, 12.68], [2.082, 4.79, 7.502], [4.171, 7.804, 8.46], [0.012, 1.104, 7.174], [2.987, 9.465, 12.108], [4.382, 6.175, 8.179], [0.307, 8.926, 6.182], [2.952, 1.602, 7.656], [10.177, 3.6, 16.604], [9.033, 9.011, 11.281], [8.782, -0.008, 10.653], [6.912, 6.083, 12.682], [5.263, 8.869, 7.824], [8.451, 1.604, 12.595], [10.153, 9.059, 12.403], [6.665, 4.502, 8.972], [3.681, 8.108, 11.599], [1.807, 2.932, 9.391], [0.81, 10.486, 6.285], [0.016, 8.567, 13.933], [8.231, 9.89, 6.419], [1.813, 7.782, 17.807], [6.568, 7.333, 11.771], [6.029, 1.983, 13.582], [1.204, 0.983, 12.077], [0.596, 0.721, 8.672], [7.793, 1.144, 11.107], [6.261, 0.696, 11.419], [3.448, 6.298, 5.811], [4.139, 8.991, 5.52], [7.655, 8.536, 12.006], [2.652, 0.481, 11.672], [7.72, 2.315, 10.004], [2.056, 1.378, 8.99], [2.827, 6.864, 12.141], [9.402, 8.119, 10.004], [1.119, 9.621, 14.466], [6.575, 6.868, 10.211], [4.521, 6.001, 17.253], [10.121, 4.656, 10.605], [3.814, 1.467, 12.244], [1.498, 8.148, 5.391], [10.365, 4.466, 8.978], [7.597, 2.254, 13.963], [6.758, 9.815, 5.76], [2.825, 8.132, 7.602], [6.326, 3.144, 9.758], [8.307, 6.558, 8.271], [2.994, 7.885, 5.994], [3.855, 8.069, 9.998], [2.843, 0.506, 10.058], [5.335, 1.88, 12.119], [8.932, 0.849, 6.81], [0.621, 5.708, 11.365], [9.318, 9.075, 5.493], [3.603, 5.219, 7.072], [0.397, 2.699, 7.063], [4.455, 2.186, 7.458], [5.073, 0.924, 6.621], [5.614, 3.23, 11.235], [10.17, 3.327, 11.487], [5.297, 2.321, 8.857], [10.45, 8.149, 7.6], [1.056, 3.74, 8.172], [5.179, 8.039, 12.201], [9.045, 8.014, 8.43], [8.076, 9.159, 7.852], [1.93, 4.843, 22.436], [4.973, 4.6, 14.601], [8.926, 4.842, 22.433], [8.781, 7.52, 16.744], [1.991, 4.784, 16.567], [3.473, 4.726, 18.239], [1.812, 9.03, 18.902], [7.117, -0.353, 18.423], [8.919, 2.033, 22.492], [1.925, -0.408, 22.442], [0.177, 0.884, 22.07], [0.181, -0.37, 20.487], [8.837, 2.233, 16.932], [8.932, 8.722, 20.973], [8.931, -0.406, 22.444], [0.176, 2.357, 20.684], [3.678, 6.132, 22.069], [8.492, 5.961, 15.514], [6.989, 6.73, 17.666], [5.427, 7.282, 22.496], [7.47, 4.958, 18.411], [5.423, -0.408, 22.429], [1.273, 0.907, 15.307], [7.186, -0.375, 20.486], [1.929, 3.47, 20.965], [9.001, 3.613, 18.824], [1.864, 3.567, 18.913], [2.115, 0.471, 17.184], [6.709, 5.522, 14.528], [5.408, 8.916, 18.756], [8.923, 3.468, 20.967], [7.164, 4.879, 20.486], [0.364, 4.7, 18.178], [3.836, -0.311, 17.783], [8.654, 0.959, 18.471], [5.421, 3.472, 20.969], [1.93, 2.034, 22.493], [9.325, 6.039, 18.098], [1.928, 7.284, 22.495], [10.2, 0.699, 16.62], [4.889, 9.762, 16.209], [4.045, 3.229, 16.904], [7.182, 7.603, 20.684], [7.088, 3.451, 16.974], [5.423, 4.84, 22.447], [8.946, 8.92, 18.777], [3.666, -0.377, 20.481], [3.193, 8.218, 17.083], [5.428, 8.714, 20.966], [5.42, 2.033, 22.493], [1.816, 6.328, 18.501], [3.679, 7.599, 20.676], [7.376, 9.078, 16.763], [3.673, 0.883, 22.062], [3.161, 3.98, 15.125], [3.675, 2.347, 20.668], [5.483, 3.901, 18.886], [7.177, 6.132, 22.071], [0.181, 7.603, 20.674], [0.182, 4.88, 20.482], [7.17, 2.352, 20.674], [0.037, -0.405, 18.286], [0.181, 6.136, 22.064], [1.929, 8.72, 20.967], [3.682, 4.876, 20.485], [5.338, 7.733, 16.874], [7.842, 1.349, 15.271], [6.071, 7.38, 15.058], [7.173, 0.886, 22.065], [8.933, 7.282, 22.496], [0.377, 8.226, 17.107], [5.593, 1.056, 18.068], [-0.081, 2.02, 12.558], [5.56, 2.732, 17.551], [9.197, 8.522, 14.864], [-0.017, 2.181, 14.268], [2.715, 2.126, 14.776], [0.607, 7.032, 13.695], [6.817, 9.574, 14.686], [10.147, 4.587, 14.621], [7.961, 3.791, 14.086]]}, "run_times": ["melt and quench of 2 cells with the learned potential PET-MAD, 64 runs (153 atoms): 3,004 to 7,152 s each on 4 vCPUs (AMD EPYC).", "r²SCAN relaxation, 128 runs (153 atoms): 80 to 699 s each on 16 vCPUs (AMD EPYC, Intel Xeon).", "HSE06 single point, 4 runs (153 atoms): 375 to 753 s each on 16 vCPUs (AMD EPYC, Intel Xeon)."]}